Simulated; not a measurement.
{"material": "amorphous Cu₆₄Y₂₃Ti₁₃", "nominal_atomic_percent": {"Cu": 64.0, "Ti": 13.0, "Y": 23.0}, "how_its_cells_were_made": "The learned potential PET-MAD-S 1.6 cooled 6 melts of about 100 atoms (starting temperature 1600 to 1800 K) at 12 to 14 K/ps, with its pressure corrected to DFT's, to 45% of their starting temperature, and then to 300 K in a few ps. VASP, in r²SCAN at one k-point, without spin, then relaxed each glass's atoms and volume at 0 K. So fast a quench leaves more disorder than a real glass has, and the composition may really crystallise or unmix.", "cell": "Number 3 of 6. One cell's values scatter about the glass's.", "atoms_in_the_cell": {"Cu": 63, "Ti": 13, "Y": 23}, "structure": {"method": "A learned potential's quench, relaxed in r²SCAN by VASP.", "cubic_cell_side_angstrom": 11.864, "positions_angstrom": {"Cu": [[0.64, 9.97, 9.92], [4.84, 4.2, 8.37], [10.37, 8.82, 10.84], [1.57, 3.52, 5.66], [9.07, 9.69, 2.78], [4.48, 5.51, 10.72], [10.68, 8.08, 4.92], [6.05, 7.53, 10.51], [8.49, 4.44, 7.19], [1.4, 7.93, 7.83], [5.7, 6.46, 3.21], [8.55, 0.4, 0.37], [9.72, 3.71, 9.43], [11.79, 11.56, 8.12], [0.74, 11.27, 0.78], [11.65, 10.31, 5.67], [0.79, 5.54, 8.72], [10.25, 8.09, 1.4], [5.14, 10.38, 1.62], [2.66, 10.34, 11.43], [7.28, 0.28, 8.12], [9.64, 6.04, 5.77], [11.79, 6.6, 6.6], [6.47, 2.49, 7.03], [5.1, 4.9, 1.29], [5.6, 3.29, 11.33], [5.41, 6.65, 8.25], [2.33, 10.83, 5.03], [10.39, 2.52, 11.37], [7.08, 6.34, 0.65], [1.89, 7.88, 2.71], [7.69, 0.66, 5.7], [10.05, 6.03, 8.53], [0.67, 11.85, 3.6], [5.83, 7.71, 6.08], [2.55, 1.4, 4.81], [5.83, 2.15, 4.58], [8.5, 7.67, 9.73], [2.54, 5.63, 1.83], [1.53, 3.12, 7.99], [6.33, 1.09, 0.24], [0.31, 3.75, 10.21], [11.27, 2.01, 8.66], [2.41, 0.94, 7.47], [3.41, 6.6, 4.18], [3.72, 10.97, 9.14], [6.49, 4.12, 3.16], [6.82, 8.62, 2.66], [3.88, 2.86, 6.51], [9.59, 11.5, 6.93], [6.92, 11.52, 10.37], [2.81, 4.04, 9.7], [4.14, 0.31, 3.27], [0.17, 6.4, 1.49], [7.86, 2.02, 10.2], [9.87, 11.57, 4.36], [5.16, 2.3, 1.96], [0.51, 2.74, 3.56], [5.08, 10.06, 11.03], [0.29, 7.47, 9.97], [10.34, 10.45, 0.78], [10.39, 4.13, 2.2], [3.73, 8.64, 6.93]], "Ti": [[11.07, 4.16, 7.07], [3.99, 0.46, 0.51], [1.94, 10.32, 7.55], [0.68, 3.65, 0.97], [8.93, 2.04, 7.68], [2.05, 1.45, 1.94], [1.69, 5.73, 11.32], [1.59, 8.4, 5.24], [3.2, 3.35, 0.27], [11.67, 9.55, 3.06], [7.94, 7.0, 7.32], [0.81, 8.6, 0.37], [2.5, 10.38, 2.26]], "Y": [[7.1, 0.1, 2.91], [4.32, 7.7, 0.98], [0.32, 5.53, 4.04], [3.55, 3.77, 3.59], [10.54, 8.86, 7.88], [10.18, 5.79, 11.47], [11.75, 1.28, 5.94], [8.62, 6.47, 3.16], [7.93, 3.37, 0.97], [4.65, 9.2, 4.16], [3.28, 8.1, 9.78], [1.47, 1.05, 10.4], [8.96, 3.1, 4.61], [7.71, 9.3, 0.2], [6.4, 9.48, 8.45], [4.8, 0.03, 6.24], [10.62, 1.16, 1.98], [6.1, 4.95, 5.78], [2.91, 5.73, 6.9], [4.91, 1.55, 9.34], [9.8, 11.62, 9.97], [7.19, 4.98, 9.69], [8.11, 9.56, 5.36]]}}, "density": {"method": "The volume that VASP's r²SCAN gave after the learned potential's quench.", "known_error": "Against 31 measured amorphous metals it was 3% high on average, and its root-mean-square error in a change was 9%.", "g_per_cm3": 6.63}, "resistivity": {"method": "Calculated by the Kubo–Greenwood formula, in r²SCAN without spin, by our plane-wave PAW DFT code, at 500 eV on a shifted 3×3×3 mesh. The formula's delta function is broadened to a half-width of 0.1 eV at 1/e of its height. The conductivity is averaged over the axes. The structure is VASP's relaxed one, with no thermal motion, so the temperature enters only by the Fermi function. Spin–orbit coupling, localisation beyond the cell, and a real sample's impurities, voids and surfaces are left out.", "known_error": "It narrowly missed our bar on 93 measured amorphous metals with under 40% of Mn, Fe and Co. It was about 10% low on average, and the root-mean-square error of the logarithm was 26% (32% among films), against 53% for one constant. By a split made afterwards, the 71 that are based on transition metals give 21% against 28%, with 83% of clearly different pairs in the right order, where our bar is 85%. All ten that measure over 300 µΩ cm came out at 0.4 to 0.7 of that. Only one of the 93 held nitrogen, and none was a boride or phosphide of an early transition metal.", "at_300_k_microohm_cm": 158.0, "at_other_broadenings_microohm_cm": {"0.05 eV": 158.0, "0.2 eV": 161.0, "0.4 eV": 158.0}, "notes_on_the_results": {"cautions": ["Among the checked alloys that were calculated at 100 to 200 µΩ cm, one constant did as well as this method (22%), so a small difference from another such alloy may not be real."]}}, "density_of_states": {"method": "Our sums over the same levels, in r²SCAN without spin, by our plane-wave PAW DFT code, each broadened by exp(−x²/s²) with s = 0.15 eV, and counting both spins.", "known_error": "It wasn't checked against measurements. A measured Sommerfeld coefficient is larger than the bare one, by the electrons' coupling to vibrations and spins.", "at_the_fermi_level_per_ev_and_atom": 0.74}, "run_times": ["r²SCAN ground state and Kubo–Greenwood sums in our DFT code (99 atoms): 345 s on 16 vCPUs (AMD EPYC)."]}